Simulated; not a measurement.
{"formula": "AgBiSe2", "space_group": "R-3m", "property": "electric field gradients and quadrupole couplings", "method": {"name": "r²SCAN", "program": "dft", "known_error": "In our tests on 74 crystals, 83 quadrupole couplings of various elements lay typically 10% from the measured ones, and within 25% four times in five, though small ones can be far off."}, "notes": ["The gradients are for atoms at rest. Vzz is the tensor's principal value of largest size. A coupling is the size of eQVzz/h, for the isotope's tabulated quadrupole moment Q (Stone, IAEA, INDC(NDS)-0833, 2021, and for Bi arXiv:2503.19488). The gradients are calculated with harder PAW data than usual, which can change the gradients at elements other than Bi by about a tenth.", "Spin–orbit coupling is left out, which can move the gradients at and beside Bi. In our tests it moved some heavy elements' by next to nothing, and Bi's in Bi₂Se₃ by over half.", "The remaining notes are on the crystal's structure and ground state.", "A measured crystal that otherwise matches it is reported with a distortion to a lower symmetry, which the calculated one lacks.", "r²SCAN puts Cu's and Ag's filled d levels too high, so such a compound's gap is typically 0.6 to 1.1 eV too narrow, and can close.", "With spin–orbit coupling a gap in r²SCAN is usually too narrow, so it needn't be nearer the real one than the gap without."], "caution": "The crystal's structure or ground state is in some doubt; see the notes after the results.", "values": {"sites": {"Ag": {"Vzz_1e21_V_per_m2": 0.74, "asymmetry": 0.0}, "Bi": {"Vzz_1e21_V_per_m2": 0.97, "asymmetry": 0.0, "Vzz_axis": "along c", "isotope": "209Bi", "quadrupole_coupling_size_MHz": 9.86, "highest_NQR_line_MHz": 1.64}, "Se": {"Vzz_1e21_V_per_m2": 0.22, "asymmetry": 0.0}}}, "structure": {"cell": {"a": 4.171, "c": 19.793}, "sites": [["Ag", "3a", 0, 0, 0], ["Bi", "3b", 0, 0, 0.5], ["Se", "6c", 0, 0, 0.2538]], "relaxed_in": "r²SCAN", "starting_structure": "a calculated one from the Materials Project"}, "ground_state": {"method": "r²SCAN", "program": "dft", "energy_above_hull_meV_per_atom": 0, "magnetic_order": "none"}, "notes_on_the_results": {"notes": ["By Löwdin's projections, Bi's p orbital along the axis of Vzz holds 0.77 electrons, and the two across it 0.78 each on average. These counts move charge from anions to cations, so they compare only between sites with like neighbours, and to about 0.03 electron. So small an imbalance says little about the gradient.", "The remaining notes are on the crystal's structure and ground state.", "Learned potentials relaxed some other structures of this formula and put them higher, and DFT didn't calculate them, so one may still be lower."]}, "run_times": {"this_property": ["r²SCAN single point with electric field gradients (4 atoms, 392 k-points, 800 eV cutoff): 6 s on 4 vCPUs (AMD EPYC).", "r²SCAN single point (4 atoms, 392 k-points): 4 s on 4 vCPUs (AMD EPYC).", "Together these used 40 vCPU-seconds."]}}